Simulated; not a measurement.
{"material": "amorphous B₀.₇La₀.₃O₁.₀₉N₀.₂₇ on GaN", "family": "amorphous insulators on GaN and silicon carbide", "design": {"channel": "GaN", "host": "B", "guest": "La", "share": 0.3, "nitrogen": 0.2}, "what": "one cell of amorphous B₀.₇La₀.₃O₁.₀₉N₀.₂₇", "formula": "La15B35N14O54", "method": "Quenched from the melt with the learned potential PET-MAD, which also gave the vibrations, and relaxed with its cell in r²SCAN (our DFT code). The gap with vibrations is from one snapshot, so its difference from the gap at rest is noisy. A gap is at Γ. It passes over one filled level for every 20 anions, and up to as many empty ones that are spread over fewer than ten atoms. The optical permittivity is from r²SCAN in VASP.", "check_against_measurements": {"summary": "Barriers for holes were compared with 18 photoemission values from three groups, mostly of simple oxides on GaN. A change of insulator within one group's values was 0.63 eV off, against 1.03 eV for predicting no change, but among the metal oxides alone it was hardly better than predicting no change. Barriers for electrons failed the same check (1.6 eV off, no better than no change), and oxynitrides, the interface's own dipole and the other properties are unchecked.", "properties": {"barrier for holes": {"bar": "missed, with an error in a change of 0.63 eV, where 0.5 was allowed and predicting no change gives 1.03", "least_change_taken_as_resolved": "0.65 eV"}}, "failed": {"barrier for electrons": "an error in a change of 1.63 eV, against a bar of 0.50 and 1.60 for predicting no change"}}, "caveats": ["The hybrid's gaps of these glasses can miss those of real films by about 2 eV either way. Silica's is 9.9 eV against a measured 8.9 (Afanas'ev and Stesmans, 2000), and MgO's barriers on GaN are 2.3 eV for holes and 0.1 for electrons, against a measured 1.2 and 2.8 (Supardan and colleagues, 2019)."], "caution": "Some of these results are doubtful; see the notes after them.", "quench_ps": 14.4, "partly_crystallised": false, "density_g_cm3": 3.841, "optical_permittivity_zz": 3.196, "gap_ev": {"r2scan": 3.999, "hse06": 4.979, "dielectric_dependent_pbe0": 6.277, "dielectric_dependent_pbe0_with_vibrations": 5.968}, "cations": {"B": {"anions_around": 2.971, "median_bond_angstrom": 1.4}, "La": {"anions_around": 8.0, "median_bond_angstrom": 2.563}}, "largest_force_left_ev_angstrom": 0.04, "structure_from_learned_potential": {"lattice_angstrom": [[11.524, 0.0, 0.0], [0.0, 11.524, 0.0], [0.0, 0.0, 11.524]], "sites_fractional": [["La", 0.9569, 0.9032, 0.4192], ["B", 0.726, 0.6722, 0.8692], ["La", 0.6542, 0.8609, 0.0242], ["B", 0.9943, 0.7771, 0.1679], ["La", 0.4584, 0.8396, 0.3778], ["O", 0.4871, 0.4985, 0.7541], ["O", 0.6835, 0.9789, 0.8428], ["O", 0.7471, 0.5586, 0.8684], ["O", 0.0911, 0.7318, 0.8025], ["B", 0.882, 0.8119, 0.8423], ["N", 0.7018, 0.1493, 0.5284], ["B", 0.2735, 0.6054, 0.3262], ["O", 0.6382, 0.6729, 0.3285], ["N", 0.2702, 0.3768, 0.035], ["B", 0.5793, 0.0345, 0.2364], ["B", 0.2103, 0.3237, 0.5746], ["O", 0.625, 0.0973, 0.3385], ["B", 0.9495, 0.3882, 0.8664], ["N", 0.8183, 0.9792, 0.5889], ["B", 0.8951, 0.2791, 0.694], ["O", 0.7802, 0.7419, 0.4769], ["N", 0.8564, 0.1666, 0.6923], ["N", 0.6337, 0.3451, 0.6183], ["O", 0.157, 0.9691, 0.4293], ["O", 0.3005, 0.5945, 0.6185], ["N", 0.0852, 0.4471, 0.1495], ["B", 0.078, 0.8455, 0.8349], ["O", 0.9361, 0.2939, 0.4449], ["La", 0.6292, 0.3754, 0.8701], ["N", 0.2344, 0.489, 0.3044], ["O", 0.2419, 0.7693, 0.1096], ["O", 0.0164, 0.9132, 0.6285], ["B", 0.4061, 0.4959, 0.8365], ["O", 0.5295, 0.6611, 0.1533], ["O", 0.7274, 0.6757, 0.1349], ["O", 0.8504, 0.356, 0.9215], ["O", 0.8889, 0.8195, 0.2146], ["O", 0.2062, 0.6805, 0.387], ["B", 0.2013, 0.8334, 0.1949], ["La", 0.4474, 0.2368, 0.3004], ["O", 0.3326, 0.726, 0.8781], ["La", 0.8977, 0.624, 0.6297], ["La", 0.8036, 0.249, 0.3037], ["B", 0.9002, 0.383, 0.5072], ["B", 0.2796, 0.4188, 0.3977], ["La", 0.5112, 0.5187, 0.5594], ["B", 0.9016, 0.9098, 0.6526], ["B", 0.1852, 0.0366, 0.8499], ["La", 0.3705, 0.0717, 0.5833], ["O", 0.5775, 0.7196, 0.5124], ["O", 0.4437, 0.4682, 0.9451], ["O", 0.0838, 0.8376, 0.2237], ["O", 0.2736, 0.9021, 0.2656], ["B", 0.7327, 0.4183, 0.6197], ["O", 0.5737, 0.9756, 0.4981], ["N", 0.8513, 0.8146, 0.724], ["B", 0.5873, 0.3862, 0.1523], ["B", 0.4087, 0.1309, 0.8278], ["O", 0.8605, 0.1925, 0.1116], ["O", 0.355, 0.56, 0.1051], ["O", 0.6183, 0.3402, 0.2584], ["O", 0.1731, 0.9173, 0.8217], ["B", 0.2602, 0.5113, 0.6859], ["B", 0.178, 0.4024, 0.0966], ["O", 0.0202, 0.4765, 0.8985], ["B", 0.6399, 0.667, 0.208], ["B", 0.8587, 0.9336, 0.1863], ["N", 0.1061, 0.1128, 0.8953], ["O", 0.0048, 0.6931, 0.0899], ["O", 0.4556, 0.8811, 0.9703], ["O", 0.7119, 0.5362, 0.6118], ["La", 0.8598, 0.5256, 0.0601], ["O", 0.1906, 0.4194, 0.6503], ["La", 0.2009, 0.2814, 0.8407], ["O", 0.8218, 0.7426, 0.9199], ["B", 0.4219, 0.6209, 0.1796], ["B", 0.1143, 0.4966, 0.2588], ["N", 0.0358, 0.5659, 0.3275], ["La", 0.6529, 0.8596, 0.6669], ["La", 0.1931, 0.7896, 0.6142], ["O", 0.523, 0.1046, 0.1647], ["O", 0.5906, 0.9174, 0.2325], ["B", 0.6201, 0.0791, 0.8417], ["O", 0.3408, 0.0547, 0.3775], ["B", 0.7963, 0.1017, 0.6049], ["B", 0.0848, 0.6496, 0.4103], ["O", 0.3644, 0.8747, 0.5544], ["B", 0.2472, 0.9809, 0.358], ["N", 0.8575, 0.3829, 0.6266], ["B", 0.9243, 0.5073, 0.341], ["O", 0.985, 0.3106, 0.7768], ["O", 0.8618, 0.456, 0.2579], ["O", 0.9739, 0.8826, 0.8827], ["O", 0.6318, 0.7346, 0.8407], ["B", 0.6345, 0.0669, 0.4564], ["O", 0.3949, 0.4202, 0.4199], ["O", 0.5064, 0.0675, 0.7896], ["B", 0.8511, 0.0811, 0.1456], ["O", 0.6621, 0.4235, 0.0715], ["O", 0.2869, 0.5024, 0.8077], ["O", 0.5043, 0.2138, 0.5133], ["N", 0.0329, 0.7082, 0.5012], ["La", 0.8922, 0.1184, 0.9027], ["O", 0.4117, 0.2426, 0.8527], ["N", 0.8255, 0.9792, 0.0732], ["B", 0.3846, 0.4432, 0.0549], ["O", 0.381, 0.6473, 0.2912], ["O", 0.8889, 0.4946, 0.4571], ["B", 0.3925, 0.8038, 0.9263], ["O", 0.3033, 0.0703, 0.8071], ["O", 0.6628, 0.1776, 0.8844], ["O", 0.2295, 0.2224, 0.6258], ["B", 0.6148, 0.2391, 0.5585], ["O", 0.2084, 0.3415, 0.4563], ["La", 0.1721, 0.6284, 0.9783], ["B", 0.6756, 0.7104, 0.4398], ["O", 0.4648, 0.3824, 0.1342], ["N", 0.8675, 0.033, 0.2645]]}, "structure_after_r2scan": {"lattice_angstrom": [[11.404, -0.235, -0.435], [-0.235, 11.827, -0.049], [-0.435, -0.049, 11.311]], "sites_fractional": [["La", 0.9675, 0.8952, 0.4244], ["B", 0.7029, 0.672, 0.8708], ["La", 0.654, 0.8594, 0.0284], ["B", 0.9952, 0.7799, 0.1603], ["La", 0.4712, 0.8356, 0.3745], ["O", 0.4666, 0.4721, 0.7494], ["O", 0.6822, 0.9829, 0.8547], ["O", 0.7122, 0.5608, 0.8797], ["O", 0.0737, 0.7318, 0.7949], ["B", 0.8649, 0.8096, 0.8433], ["N", 0.703, 0.1583, 0.5326], ["B", 0.2793, 0.6073, 0.3271], ["O", 0.6316, 0.6818, 0.3265], ["N", 0.2534, 0.3748, 0.0322], ["B", 0.5706, 0.0398, 0.2315], ["B", 0.2253, 0.3093, 0.5518], ["O", 0.6293, 0.1023, 0.3336], ["B", 0.9401, 0.4034, 0.8751], ["N", 0.8048, 0.9858, 0.6001], ["B", 0.9026, 0.2825, 0.7056], ["O", 0.8064, 0.7406, 0.4571], ["N", 0.8674, 0.1702, 0.7014], ["N", 0.6413, 0.3489, 0.6269], ["O", 0.1815, 0.9527, 0.4448], ["O", 0.3006, 0.591, 0.6096], ["N", 0.0767, 0.4456, 0.1486], ["B", 0.0643, 0.8435, 0.8269], ["O", 0.9494, 0.3049, 0.4535], ["La", 0.6169, 0.367, 0.8746], ["N", 0.2345, 0.4934, 0.3114], ["O", 0.2461, 0.7642, 0.1099], ["O", 0.9956, 0.8939, 0.6309], ["B", 0.3907, 0.4839, 0.8331], ["O", 0.5195, 0.6711, 0.1432], ["O", 0.721, 0.6782, 0.1372], ["O", 0.8405, 0.3697, 0.9244], ["O", 0.8937, 0.8221, 0.2061], ["O", 0.2164, 0.6857, 0.3788], ["B", 0.2076, 0.8299, 0.192], ["La", 0.441, 0.2353, 0.2981], ["O", 0.3187, 0.7313, 0.8554], ["La", 0.912, 0.6451, 0.6326], ["La", 0.8086, 0.2526, 0.3074], ["B", 0.9143, 0.3902, 0.5181], ["B", 0.2967, 0.4186, 0.3883], ["La", 0.5247, 0.5236, 0.5678], ["B", 0.8801, 0.9057, 0.6546], ["B", 0.1827, 0.0303, 0.8449], ["La", 0.3726, 0.0695, 0.5769], ["O", 0.6065, 0.7267, 0.5174], ["O", 0.4299, 0.46, 0.9454], ["O", 0.0907, 0.8436, 0.2123], ["O", 0.2829, 0.8972, 0.2698], ["B", 0.7462, 0.4194, 0.626], ["O", 0.569, 0.9878, 0.4914], ["N", 0.8246, 0.8145, 0.7236], ["B", 0.5806, 0.3859, 0.1593], ["B", 0.4088, 0.1221, 0.8312], ["O", 0.8752, 0.1897, 0.1249], ["O", 0.344, 0.5573, 0.0998], ["O", 0.6171, 0.3363, 0.2648], ["O", 0.1636, 0.9138, 0.8186], ["B", 0.2602, 0.5036, 0.6687], ["B", 0.1652, 0.4005, 0.0953], ["O", 0.996, 0.5057, 0.8946], ["B", 0.6325, 0.6724, 0.2046], ["B", 0.8688, 0.9355, 0.1883], ["N", 0.1103, 0.1075, 0.8885], ["O", 0.0005, 0.6923, 0.0876], ["O", 0.452, 0.8817, 0.9591], ["O", 0.7297, 0.5335, 0.6122], ["La", 0.8486, 0.533, 0.0656], ["O", 0.2041, 0.4051, 0.6223], ["La", 0.2046, 0.2683, 0.8279], ["O", 0.8078, 0.7402, 0.9209], ["B", 0.4155, 0.6235, 0.1742], ["B", 0.1109, 0.4963, 0.2608], ["N", 0.0385, 0.5672, 0.3279], ["La", 0.6241, 0.8743, 0.6754], ["La", 0.2208, 0.7828, 0.6297], ["O", 0.506, 0.1053, 0.1606], ["O", 0.5842, 0.9255, 0.2269], ["B", 0.622, 0.0804, 0.8483], ["O", 0.3381, 0.0629, 0.37], ["B", 0.7973, 0.1061, 0.6114], ["B", 0.0983, 0.6509, 0.4103], ["O", 0.3958, 0.8663, 0.57], ["B", 0.2563, 0.9742, 0.3604], ["N", 0.8687, 0.3814, 0.6338], ["B", 0.9284, 0.5081, 0.3489], ["O", 0.9883, 0.3186, 0.8039], ["O", 0.8565, 0.4541, 0.2661], ["O", 0.9669, 0.8759, 0.8835], ["O", 0.6111, 0.7361, 0.8366], ["B", 0.6345, 0.0766, 0.4544], ["O", 0.4142, 0.4308, 0.4136], ["O", 0.5055, 0.0665, 0.7882], ["B", 0.8619, 0.0806, 0.1559], ["O", 0.6539, 0.4205, 0.0787], ["O", 0.2718, 0.5006, 0.7974], ["O", 0.5039, 0.2158, 0.5139], ["N", 0.0576, 0.7071, 0.5055], ["La", 0.8956, 0.1153, 0.9094], ["O", 0.4151, 0.2289, 0.8667], ["N", 0.8282, 0.9837, 0.0758], ["B", 0.3718, 0.4409, 0.0547], ["O", 0.3873, 0.6455, 0.2902], ["O", 0.9058, 0.4987, 0.4689], ["B", 0.3846, 0.8062, 0.9099], ["O", 0.3016, 0.0609, 0.8018], ["O", 0.6695, 0.1778, 0.89], ["O", 0.2335, 0.2118, 0.6102], ["B", 0.6188, 0.2446, 0.563], ["O", 0.2407, 0.3211, 0.4328], ["La", 0.1603, 0.6272, 0.9721], ["B", 0.6925, 0.7157, 0.4369], ["O", 0.4553, 0.3877, 0.1414], ["N", 0.8828, 0.0283, 0.2741]]}, "notes_on_the_results": {"known_limit": "Against 12 measured cases on GaN and SiC, ten of this method's conduction edges were within about 0.8 eV, as often high as low. MgO's was about 3 eV too low, and that of an oxide of Al and Ti 1.5 eV too high. So a change in the barrier for electrons between insulators was no better than predicting none. "}, "run_times": ["r²SCAN and HSE06 on the channel's crystal in our DFT code (4 atoms): 11 s on 16 vCPUs (Intel Xeon).", "melt, quench and vibrations of the glass with PET-MAD, 6 runs (118 atoms): 1,949 to 2,752 s each on 4 vCPUs (AMD EPYC).", "r²SCAN relaxation of the glass in our DFT code, 6 runs (118 atoms): 294 to 1,319 s each on 16 vCPUs (AMD EPYC, Intel Xeon).", "levels of the glass in our DFT code, once with HSE06 and twice with dielectric-dependent PBE0, 6 runs (118 atoms): 218 to 695 s each on 16 vCPUs (AMD EPYC, Intel Xeon).", "melt and quench of the insulator on the channel with PET-MAD, 10 runs (304 atoms): 1,348 to 1,981 s each on 16 vCPUs (AMD EPYC).", "r²SCAN relaxation of the stack in our DFT code, 10 runs (394 atoms): 494 to 1,292 s each on 16 vCPUs (AMD EPYC, Intel Xeon)."]}